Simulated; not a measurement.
{"title": "Dissociative adsorption, on bare InP(110): NH₃ dissociates at a bond to H", "sort": "dissociative adsorption", "process": "Steps of this sort occur in chemical vapour and atomic layer deposition. These molecules and this surface are one of many combinations that were calculated for comparison, and need not be a working process.", "equation": "NH₃ → NH₂* + H*", "notation": "A star marks what is bound to the surface.", "surface": "bare InP(110)", "molecules": ["NH₃, ammonia"], "series": [{"series": "on several surfaces: NH₃ dissociates at a bond to H", "what_changes": "the surface", "here": "bare InP(110)"}, {"series": "on bare InP(110): HY dissociates at a bond to H", "what_changes": "the molecule HY", "here": "NH₃"}], "method": {"slab": "The slab was cut from the bulk crystal, with 5 atomic layers and a bare, relaxed back. The lowest 2 are held. The cell has r²SCAN+rVV10's own lattice constants. For this record DFT relaxed all but the 24 held atoms of the slab's 60 (In₃₀P₃₀), in a periodic cell of 12.49 by 11.77 Å at 90° (1.47 nm²) that is 25 Å high.", "dft": "Plane-wave PAW DFT in our DFT code, with a cutoff of 510 eV (around which the plane waves fade out), a 2×2 mesh of k-points shifted from Γ by 0.5 and 0.5 of a step, Gaussian smearing of 0.01 eV and a dipole correction. Each gas is one molecule in a box, at the same cutoff. Structures were converged on r²SCAN+rVV10's own forces, to 0.03 eV/Å unless a doubt says otherwise, by our optimiser, in which a learned potential only chooses the next point. Each energy is then a single point with a search for lower electronic states, magnetic ones included. The values in HSE06-D3(BJ), rev-vdW-DF2, RPBE and ωB97M-V are such single points on r²SCAN+rVV10's structures, and not those methods' own minima or saddles. RPBE has no dispersion term, so can put a state that dispersion binds, as it does a large adsorbed molecule, far too high.", "search": "Paths were searched with the potential PET-MAD (PET-MAD-S 1.6, learned from r²SCAN without spin), with D3(BJ) added. From 2 choices of reacting atoms it relaxed 198 poses with the bonds half made, tried to climb from 10 of them to saddles, and drove the bonds from 20 other starts, and found 29 paths, repeats included. The choices were of these sorts: with the molecule's H brought to a P atom bonded to three In, and its N to an In atom bonded to three P, across the bond between those; with the molecule's H brought to a P atom bonded to four In, and its N to an In atom bonded to three P, across the bond between those. A second learned potential made 126 further searches for saddles and relaxed 200 poses of the adsorbed gas. 4 of the lowest paths were then tried in DFT. The record gives one that runs downhill from the gas if there is one, and otherwise the lowest, preferring those without side reactions. Each saddle has a negative curvature in DFT, and was followed down on both sides. A lower path, or another reaction altogether, may exist. Any barrier between the gas and the path's start wasn't searched for in DFT.", "zero_point_terms": "They are harmonic, from the vibrations of 10 atoms at and around the reacting bonds, with all the others held. Each is for r²SCAN+rVV10's own states, and needn't suit a method whose value is between others.", "warnings": "The optimiser's points go through the program's interface for dynamics, which can warn of a trajectory's energy whenever the search jumps to an unrelated structure. A real change of electronic state at a given structure shows against its single point, and is then listed as a doubt."}, "known_errors": ["This sort of step missed our check against measurements. Against 2 measured activation energies of water's and methanol's sticking on Si(001), with zero-point terms added, r²SCAN+rVV10 was off by 0.45 eV on average (123% of their mean size), and too low in each. On the same structures the error was 0.27 eV (74%) in HSE06-D3(BJ), 0.33 eV (92%) in rev-vdW-DF2, 0.15 eV (40%) in RPBE. An apparent activation energy of sticking is only a rough measure of the saddle's energy from the gas. No precursor was checked.", "In 97 random steps of this kind, searched with one potential, a second search with twice the tries found a path more than 0.1 eV lower, or one with no barrier, in 16, where barriers averaged 0.9 eV. Three slower ones hadn't ended, and neither search can find a mechanism that wasn't among its routes.", "On our structures, mostly of non-metals, VASP's single points repeated 133 of r²SCAN+rVV10's barriers to 0.008 eV on average (1% of their mean size), and 159 reaction energies to 0.012 eV (1%). A finer k-mesh moved such values by under 0.01 eV on average (under 1%), and by 0.17 eV at most.", "Energies are electronic ones, extrapolated to no smearing, with no zero-point, thermal or entropy terms and no spin–orbit coupling. They hold for this slab and coverage, and the slab's size wasn't varied for this case."], "reacting_bonds": {"site_and_mechanism": "with the molecule's H brought to a P atom bonded to three In, and its N to an In atom bonded to three P, across the bond between those", "bonds_to_form": ["H62–P60", "N61–In50"], "bonds_to_break": ["H62–N61"], "bonds_free_to_break_or_stay": ["P60–In50"]}, "outcome": "Two saddles were found on the path.", "values": [{"quantity": "barrier"}, {"quantity": "saddle's energy from the gas"}, {"quantity": "reverse barrier"}, {"quantity": "adsorption energy", "definition": "The energy of the path's start less that of the reactants apart. It's negative where the gas binds, before it reacts. Only places near the reacting sites were searched.", "eV": {"r²SCAN+rVV10": -1.27, "HSE06-D3(BJ)": -1.26, "rev-vdW-DF2": -1.11, "RPBE": -0.72, "ωB97M-V": -1.26}, "agreement": "The slab's 4 methods with dispersion agree on the sign, and span 0.16 eV, or 13% of r²SCAN+rVV10's value. RPBE, without dispersion, has the same sign as r²SCAN+rVV10.", "zero_point_term_to_add_eV": {"r²SCAN+rVV10": 0.11}}, {"quantity": "reaction energy", "definition": "The energy of the path's end less that of the reactants apart. It's negative where the step releases energy. The product is the minimum in which this path ends, and may not be the lowest.", "eV": {"r²SCAN+rVV10": 0.5, "HSE06-D3(BJ)": 0.69, "rev-vdW-DF2": 0.52, "RPBE": 0.98, "ωB97M-V": 0.59}, "agreement": "The slab's 4 methods with dispersion agree on the sign, and span 0.19 eV, or 38% of r²SCAN+rVV10's value. RPBE, without dispersion, has the same sign as r²SCAN+rVV10.", "zero_point_term_to_add_eV": {"r²SCAN+rVV10": -0.01}}, {"quantity": "reaction energy to the lowest product found", "definition": "The same equation's energy, to the lowest product of a separate search over sites and conformers, which a learned potential proposed and DFT relaxed. No path to that product was calculated. This case's series take this value. Its route or site, before it relaxed: with the molecule's H brought to a P atom bonded to three In, and its N to an In atom bonded to three P, across the bond between those. In it In50 is bonded to N61, P56, P44 and P60; P60 is bonded to H62, In54, In37 and In50; N61 is bonded to H64, H63 and In50; H62 is bonded to P60.", "eV": {"r²SCAN+rVV10": -0.17, "HSE06-D3(BJ)": -0.15, "rev-vdW-DF2": -0.07, "RPBE": 0.28, "ωB97M-V": -0.19}, "agreement": "The slab's 4 methods with dispersion agree on the sign, and span 0.12 eV, or 71% of r²SCAN+rVV10's value. RPBE, without dispersion, has the opposite sign to r²SCAN+rVV10."}], "states": {"about": "All of these are r²SCAN+rVV10's, unless a key names another method. An atom's number is its place in the cell, and a bonded neighbour is any atom within about 1.3 times the sum of the covalent radii, which at a saddle can be a mere contact. Energies count from the surface before the step, with any arriving gas far away. An imaginary wavenumber is from DFT's curvature along a direction that the optimiser's model gave, so its size is a lower limit. Stiff vibrations are the harmonic ones above 1300 cm⁻¹, of the atoms around the reacting bonds alone. A slab's gap and edges are those of the whole thin slab at its k-points, surface states and underside included, so they aren't the material's own. Those points omit Γ, so they can overstate even the slab's gap, and serve only to compare states. Where a molecule has no bound empty level, its LUMO is a state of its box. The dipole is the whole cell's, and is positive where its positive end is on top.", "in_order": [{"state": "the surface before the step", "is": "a minimum", "lengths_Å": {"P60–In50": 2.51}, "bonded_neighbours_Å": {"In50": "P60 2.51, P56 2.51, P44 2.52", "P60": "In50 2.51, In54 2.51, In37 2.57"}, "bader_charges_e": {"In50": 0.87, "P60": -0.82}, "gap_eV": {"r²SCAN+rVV10": 1.87, "HSE06-D3(BJ)": 2.25}, "band_edges_from_the_vacuum_eV": {"r²SCAN+rVV10": {"highest_filled": -5.66, "lowest_empty": -3.79}, "HSE06-D3(BJ)": {"highest_filled": -5.86, "lowest_empty": -3.61}}, "dipole_e_Å": 0.0}, {"state": "the arriving gas", "is": "a molecule of NH₃", "lengths_Å": {"H62–N61": 1.01}, "stiff_vibrations_per_cm": [1669, 1671, 3472, 3592, 3593], "bonded_neighbours_Å": {"N61": "H63 1.01, H62 1.01, H64 1.01", "H62": "N61 1.01"}, "bader_charges_e": {"N61": -1.05, "H62": 0.35}, "homo_lumo_gap_eV": {"r²SCAN+rVV10": 6.23, "HSE06-D3(BJ)": 6.76}}, {"state": "the path's start", "is": "a minimum", "energy_eV": -1.27, "lengths_Å": {"H62–P60": 2.75, "N61–In50": 4.48, "H62–N61": 1.02, "P60–In50": 2.51}, "stiff_vibrations_per_cm": [1635, 1651, 3350, 3423, 3550], "bonded_neighbours_Å": {"In50": "P44 2.51, P56 2.51, P60 2.51", "P60": "In50 2.51, In54 2.52, In37 2.58", "N61": "H64 1.01, H63 1.02, H62 1.02, In49 2.33", "H62": "N61 1.02"}, "bader_charges_e": {"In50": 0.87, "P60": -0.9, "N61": -1.14, "H62": 0.41, "sum over the atoms from the gas": 0.09}, "gap_eV": {"r²SCAN+rVV10": 1.88, "HSE06-D3(BJ)": 2.26}, "dipole_e_Å": 0.38, "other_bonds_since_the_reactants": "In49–N61 formed"}, {"state": "saddle 1", "is": "a saddle", "energy_eV": 0.11, "lengths_Å": {"H62–P60": 1.5, "N61–In50": 4.33, "H62–N61": 1.87, "P60–In50": 2.53}, "angles_deg": {"N61–H62–P60": 156, "In50–P60–H62": 105, "H62–N61–In50": 45, "P60–In50–N61": 49}, "imaginary_wavenumber_per_cm": 237, "stiff_vibrations_per_cm": [1542, 1614, 3424, 3519], "bonded_neighbours_Å": {"In50": "P56 2.47, P44 2.49, P60 2.53", "P60": "H62 1.50, In50 2.53, In54 2.57, In37 2.60", "N61": "H64 1.02, H63 1.02, In49 2.15", "H62": "P60 1.50"}, "bader_charges_e": {"In50": 0.89, "P60": -0.57, "N61": -1.2, "H62": -0.03, "sum over the atoms from the gas": -0.54}, "gap_eV": {"r²SCAN+rVV10": 1.78, "HSE06-D3(BJ)": 2.18}, "dipole_e_Å": 0.16, "other_bonds_since_the_reactants": "In49–N61 formed"}, {"state": "intermediate 1", "is": "a minimum", "energy_eV": 0.06, "lengths_Å": {"H62–P60": 1.42, "N61–In50": 4.55, "H62–N61": 2.61, "P60–In50": 2.55}, "other_bonds_since_the_reactants": "In49–N61 formed"}, {"state": "saddle 2", "is": "a saddle", "energy_eV": 0.74, "lengths_Å": {"H62–P60": 1.41, "N61–In50": 2.72, "H62–N61": 2.89, "P60–In50": 2.48}, "angles_deg": {"N61–H62–P60": 100, "In50–P60–H62": 104, "H62–N61–In50": 68, "P60–In50–N61": 82}, "imaginary_wavenumber_per_cm": 69, "stiff_vibrations_per_cm": [1538, 2410, 3412, 3495], "bonded_neighbours_Å": {"In50": "P56 2.43, P60 2.48, P44 3.08", "P60": "H62 1.41, In50 2.48, In54 2.57, In37 2.64", "N61": "H63 1.02, H64 1.02, In49 2.22", "H62": "P60 1.41"}, "bader_charges_e": {"In50": 0.98, "P60": -0.12, "N61": -1.23, "H62": -0.49, "sum over the atoms from the gas": -1.04}, "gap_eV": {"r²SCAN+rVV10": 1.79, "HSE06-D3(BJ)": 2.19}, "dipole_e_Å": 0.31, "other_bonds_since_the_reactants": "In49–N61 formed, and P44–In50 parted"}, {"state": "the path's end", "is": "a minimum", "energy_eV": 0.5, "lengths_Å": {"H62–P60": 1.42, "N61–In50": 2.22, "H62–N61": 3.18, "P60–In50": 2.51}, "stiff_vibrations_per_cm": [1542, 2368, 3435, 3521], "bonded_neighbours_Å": {"In50": "N61 2.22, P56 2.44, P60 2.51", "P60": "H62 1.42, In50 2.51, In54 2.62, In37 2.65", "N61": "H64 1.02, H63 1.02, In50 2.22, In49 2.30", "H62": "P60 1.42"}, "bader_charges_e": {"In50": 1.06, "P60": -0.15, "N61": -1.25, "H62": -0.5, "sum over the atoms from the gas": -1.01}, "gap_eV": {"r²SCAN+rVV10": 1.77, "HSE06-D3(BJ)": 2.17}, "dipole_e_Å": 0.45, "other_bonds_since_the_reactants": "In49–N61 formed, and P44–In50 parted"}]}, "structures": {"about": "Positions in Å of the reacting groups and the atoms that hold them, with the vacuum along +z. The slab is periodic in its plane, so two bonded atoms may be printed a cell apart. The minima and saddles are r²SCAN+rVV10's.", "the path's start": "In37 2.09 8.83 12.50; P44 4.16 4.39 12.48; In49 4.16 12.00 14.32; In50 4.16 6.29 14.11; In54 -0.01 6.31 14.12; P56 6.24 7.56 14.75; P60 2.09 7.55 14.75; N61 4.14 10.36 15.98; H62 3.34 9.74 15.85; H63 4.97 9.76 15.90; H64 4.11 10.73 16.92", "saddle 2": "In37 2.06 8.91 12.26; P44 4.16 4.69 12.80; In49 4.13 11.62 14.47; In50 4.29 7.20 14.58; In54 -0.33 6.07 14.01; P56 6.62 7.85 14.80; P60 1.83 7.40 14.42; N61 4.07 9.71 15.61; H62 1.50 8.42 15.34; H63 4.89 9.69 16.20; H64 3.29 9.76 16.26"}, "run_times": ["search for the step's paths with the learned potential PET-MAD and D3(BJ) (64 atoms): 716 s on 16 vCPUs (AMD EPYC).", "first guesses at the step's saddles with the learned potential PET-MAD and D3(BJ) (64 atoms): 123 s on 16 vCPUs (AMD EPYC).", "searches for saddles and their ends with a learned potential, and not DFT, 3 runs (64 atoms): 2 to 40 s each on one shared H100.", "turning groups about their bonds, with no energies: 1 s on 4 vCPUs (AMD EPYC).", "relaxations with a learned potential, and not DFT, 2 runs (64 atoms): 30 to 34 s each on one shared H100.", "checks of the proposed structures with the learned potential PET-MAD and D3(BJ), 2 runs (64 atoms): 12 to 73 s each on 8 vCPUs (AMD EPYC, Intel Xeon).", "r²SCAN+rVV10 relaxation in our DFT code, with the learned potential PET-MAD choosing the steps, 8 runs (60 to 64 atoms): 56 to 160 s each on 16 vCPUs (AMD EPYC, Intel Xeon).", "r²SCAN+rVV10 single point in our DFT code, with a search for lower electronic states, 13 runs (60 to 64 atoms): 73 to 427 s each on 16 vCPUs (AMD EPYC, AMD EPYC 9755, Intel Xeon).", "r²SCAN+rVV10 relaxation of a molecule in our DFT code, with the learned potential PET-MAD choosing the steps (4 atoms): 14 s on 8 vCPUs (AMD EPYC).", "r²SCAN+rVV10 single point of a molecule in our DFT code, with a search for lower electronic states (4 atoms): 14 s on 8 vCPUs (AMD EPYC).", "r²SCAN+rVV10 search for saddles and their ends in our DFT code, with the learned potential PET-MAD choosing the steps (64 atoms): 952 s on 16 vCPUs (AMD EPYC).", "search for the lowest product with the learned potential PET-MAD and D3(BJ) (64 atoms): 123 s on 16 vCPUs (Intel Xeon).", "rev-vdW-DF2 single point in our DFT code, with a search for lower electronic states, 2 runs (60 to 64 atoms): 47 to 100 s each on 16 vCPUs (AMD EPYC 9R45, Intel Xeon 6975P-C).", "RPBE single point in our DFT code, with a search for lower electronic states, 2 runs (60 to 64 atoms): 50 to 89 s each on 16 vCPUs (AMD EPYC, Intel Xeon).", "HSE06-D3(BJ) single point in our DFT code, with a search for lower electronic states, 2 runs (60 to 64 atoms): 339 to 756 s each on 16 vCPUs (AMD EPYC, Intel Xeon).", "ωB97M-V single point in our DFT code, with a search for lower electronic states, 2 runs (60 to 64 atoms): 3,387 to 3,442 s each on 16 vCPUs (AMD EPYC 9755, Intel Xeon).", "rev-vdW-DF2 single point of a molecule in our DFT code, with a search for lower electronic states (4 atoms): 11 s on 8 vCPUs (AMD EPYC).", "RPBE single point of a molecule in our DFT code, with a search for lower electronic states (4 atoms): 7 s on 8 vCPUs (AMD EPYC).", "HSE06-D3(BJ) single point of a molecule in our DFT code, with a search for lower electronic states (4 atoms): 15 s on 8 vCPUs (AMD EPYC).", "ωB97M-V single point of a molecule in our DFT code, with a search for lower electronic states (4 atoms): 38 s on 8 vCPUs (AMD EPYC).", "rev-vdW-DF2 single points on 4 structures in our DFT code, with a search for lower electronic states (64 atoms): 370 s on 16 vCPUs (Intel Xeon).", "RPBE single points on 4 structures in our DFT code, with a search for lower electronic states (64 atoms): 186 s on 16 vCPUs (AMD EPYC).", "HSE06-D3(BJ) single points on 4 structures in our DFT code, with a search for lower electronic states (64 atoms): 3,324 s on 16 vCPUs (Intel Xeon).", "ωB97M-V single points on 4 structures in our DFT code, with a search for lower electronic states (64 atoms): 13,105 s on 16 vCPUs (Intel Xeon).", "r²SCAN+rVV10 force constants by finite differences in our DFT code, 5 runs (60 to 64 atoms): 471 to 1,627 s each on 16 vCPUs (AMD EPYC, AMD EPYC 9755, Intel Xeon).", "r²SCAN+rVV10 force constants by finite differences in our DFT code (4 atoms): 47 s on 8 vCPUs (AMD EPYC)."]}